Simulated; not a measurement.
{"formula": "La5Pd2Bi", "space_group": "I4/mcm", "property": "magnetic moments under pressure", "method": {"name": "r²SCAN, from cells of slightly less and more volume with the shape and atoms relaxed, at 0 K", "program": "dft", "known_error": "In our tests of r²SCAN on three strongly magnetic metals, the net moment's fall with pressure was within 12% of the measured one in two of them, but three times too small in YFe₂, and in 29 crystals whose d ln m/d ln V was 1 or more, another meta-GGA found no magnetic order in half, and typically differed by a factor of two in the rest."}, "notes": ["The values leave out spin–orbit coupling."], "caution": "The crystal's structure or ground state is in some doubt; see the notes after the results.", "structure": {"cell": {"a": 8.322, "c": 14.078}, "sites": [["La", "4c", 0, 0, 0], ["La", "16l", 0.1535, 0.6535, 0.1394], ["Pd", "8h", 0.3598, 0.8598, 0], ["Bi", "4a", 0, 0, 0.25]], "relaxed_in": "r²SCAN", "starting_structure": "a calculated one from the Alexandria database"}, "values": {"log_moment_slope_with_log_volume": 0.46, "hydrostatic_bulk_modulus_GPa": 49.8}, "ground_state": {"method": "r²SCAN", "program": "dft", "energy_above_hull_meV_per_atom": 42, "magnetic_order": "ferromagnetic"}, "notes_on_the_results": {"notes": ["With 2% less and more volume (steps of 0.02 in ln V), and the shape and atoms relaxed, in the same magnetic order, the pressure changes by +1.03 and −0.96 GPa, which is a bulk modulus of 49.8 GPa. Each 1% of volume changes a by 0.31% and c by 0.38%.", "The integral of the spin density's size, which is 0.21 μB per atom, changes by −1.18% when squeezed and by +0.68% when stretched, so d ln m/d ln V is 0.46. The net moment changes by −0.006 and +0.002 μB per formula unit.", "The remaining notes are on the crystal's structure and ground state.", "DFT often gives a metal weak moments that the real one lacks, so this one's may not be real."]}, "run_times": {"this_property": ["r²SCAN relaxation in a fixed cell, 7 runs (16 atoms, 200 k-points, spin-polarised): from 86 s (2 steps) to 2.8 min (3 steps) on 16 vCPUs (Intel Xeon), summing to 15 min."]}}